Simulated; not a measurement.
{"formula": "BaCu2SnS4", "space_group": "P3_121", "property": "point defect", "of": {"defect": "Fe on Sn's site"}, "method": {"name": "r²SCAN supercell at one k-point, searched from several starting structures in PBEsol, corrected for its size, and set against HSE06's band edges", "program": "VASP 6.6.1, with our DFT code for the band edges and the permittivity, and pydefect 0.10.1 for the correction", "known_error": "Twenty-nine levels of Ti to Cu, nearly all in tetrahedral semiconductors, were 0.2 eV from measured ones on average, but both in gaps of over 3.5 eV were 0.8 too high; formation energies were 0.5 eV off for Schottky and Frenkel pairs, nearly all in halides, and a like calculation of neutral oxygen vacancies was 0.8 eV off."}, "notes": ["Charges from +2 to −4 were calculated, in a supercell of 72 atoms whose images lie 11.1 Å apart. There, at one mean-value k-point, away from Γ, VASP relaxed 37 defect structures with PBEsol, and then, with r²SCAN, the best at each charge that the defect held. A relaxation stops, often at its first step in the second functional, once it is predicted to gain under 4 meV more in the first or 8 meV in the second, and that gain is counted. One that runs out of steps may have up to 50 meV left. The size correction (after Kumagai and Oba) uses a static permittivity of 11.2 to 11.8 by axis.", "The remaining notes are on the crystal's structure and ground state.", "r²SCAN puts Cu's and Ag's filled d levels too high, so such a compound's gap is typically 0.6 to 1.1 eV too narrow, and can close."], "caution": "Some of these results are doubtful; see the notes after them.", "values": {"host_band_gap_eV": 1.6, "stable_charges": [0, -1], "further_charges_may_be_stable": true, "transition_levels": [{"charges": "0/-1", "above_valence_band_eV": null, "below_conduction_band_eV": null}], "formation_energy_with_fermi_level_at_valence_band_top_eV": {"0": null, "-1": 1.08, "-2": 2.98, "-3": 4.57, "-4": 6.88}, "formation_energy_with_fermi_level_in_mid_gap_eV": 0.28, "growth_for_these_energies": {"favours_the_defect": "most", "chemical_potentials_from_elements_at_0_K_eV": {"Fe": -1.22, "Sn": -1.16}, "in_equilibrium_with": ["solid Ba₂SnS₄ from the Materials Project", "solid Cu₃SnS₄ from Alexandria", "solid BaCu₃S₃ from Alexandria", "solid BaCuFeS₃ from our own calculations"]}, "unpaired_electrons": {"0": 4, "-1": 5}}, "structure": {"cell": {"a": 6.389, "c": 15.718}, "sites": [["Ba", "3a", 0.4261, 0, "1/3"], ["Cu", "6c", 0.0635, 0.4321, 0.4214], ["Sn", "3b", 0.2945, 0, "5/6"], ["S", "6c", 0.0601, 0.5582, 0.0469], ["S", "6c", 0.1124, 0.7653, 0.502]], "relaxed_in": "r²SCAN", "starting_structure": "a calculated one from the Materials Project"}, "ground_state": {"method": "r²SCAN", "program": "our DFT code", "energy_above_hull_meV_per_atom": 0, "magnetic_order": "none"}, "notes_on_the_results": {"notes": ["Aligned by the mean electrostatic potential, HSE06's valence-band top lies 0.64 eV below r²SCAN's, and its conduction-band bottom 0.19 eV above r²SCAN's, whose gap is 0.77 eV with the supercell's settings. These values leave out spin–orbit coupling, which narrows the ground state's gap by 0.02 eV. Unless it is said below, a deep level stays put while those edges move, so its depth changes by that edge's shift.", "It isn't clear whether one of its orbitals shifts with a band edge from r²SCAN to HSE06, which leaves its acceptor level (between 0.14 and 0.79 eV above the valence-band top) unsettled.", "At a charge of −1, with five unpaired electrons and 80% of the atoms' spin on one Fe, it has 4 S at 2.31 Å, where Sn had 4 S at 2.43 Å. At a charge of 0, with four unpaired electrons and 85% of the atoms' spin on one Fe, it has 4 S at 2.29 Å, where Sn had 4 S at 2.43 Å.", "At a charge of 0 the defect can capture an electron from the conduction-band bottom, which frees 0.82 eV. Its luminescence isn't settled, since its level (0/−1) turns on whether one of its orbitals moves with a band edge, which is in doubt, so these numbers are only for information. The atoms then move, by 1.2 amu^½ Å in mass-weighted distance, and give 0.09 eV to phonons, so the emission peaks at 0.73 eV. Of that relaxation, 0.06 eV is the correction for the cell's size, mostly for the ions' polarisation beyond it. The motion and its forces are only those within the cell. They relax too little within the cell for the phonons' energy to be told from noise, but by a classical estimate the band is 0.16 eV wide at half its height at 300 K. As it came, that energy is 27 meV, for a Huang–Rhys factor of 3.3, which is only for information. The two states' parabolas cross 1.5 eV up, which is the classical barrier to capture without light. Any error in HSE06's gap passes into these energies.", "At a charge of −4 at least one starting structure didn't settle, or rearranged the whole cell, and is left out. Where Fe has a partly filled d or f shell, its levels are less sure, since r²SCAN misplaces such a shell.", "These numbers aren't settled, and are only for information. With the Fermi level at the valence-band top, the formation energy came out at 1.74 eV at a charge of +1 and 0.29 eV at 0. Counted from the valence-band top, the runs put the level (0/−1) at 0.79 eV.", "With the Fermi level at the valence-band top, the formation energy is 2.06 eV at a charge of +2. By these runs that charge is never stable, and in a larger cell the defect may not keep it.", "With the Fermi level less than 0.52 eV below the conduction-band bottom its energy is below zero, so it would form until it had pushed the Fermi level back.", "The size correction reaches 2.0 eV, so the energy at a charge of −4 is less sure. Only the nearest neighbours are listed, so longer bonds may be left out."]}, "run_times": {"this_property": ["Our DFT code, HSE06 single point with band energies (24 atoms, 36 k-points, bands at 1 k-point): 5.0 min on 16 vCPUs (AMD EPYC).", "Our DFT code, r²SCAN single point with band energies (24 atoms, 50 k-points, bands at 4 k-points): 34 s on 4 vCPUs (AMD EPYC).", "Our DFT code, r²SCAN DFPT Γ-point phonons, permittivity and Born charges with their ground state (24 atoms, 72 k-points, further k-points of its own for the field's response): 6.9 min on 16 vCPUs (Intel Xeon 6975P-C).", "pydefect, finite-size charge corrections, 42 runs: 2 to 3 s each on 4 vCPUs, summing to 95 s.", "Its runs, timed or not, include those on the perfect crystal, and any on an element, but not those behind its hull of competing phases."]}}